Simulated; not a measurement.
{"formula": "MgZrWO6", "space_group": "P4_2nm", "property": "orbital make-up of the electronic states", "method": {"name": "r²SCAN, with Löwdin's projections of the states", "program": "our DFT code", "known_error": "In our tests on 61 crystals, our DFT code and VASP agreed within 0.05 eV on a centre and 1 point on a share nine times in ten, but another choice of orbitals often changes a share by 10 to 60% of itself, and typically moves a centre by 0.1 eV, or by 0.3 for an early metal's d and 0.7 for a metal's p."}, "notes": ["Our DFT code projects the states on free atoms' orbitals, made orthogonal by Löwdin's method, and our own script averages over energy, so counts and shares are approximate.", "A shell's centre is the mean energy of the middle 80% of its filled states, over all its element's atoms, and its marks are the means around their 10% and 90% points. Its count includes its share of the bonds, so a formally empty shell has one too.", "What a shell has below the lowest energy that is counted, as in the 2s bands of N, O and F, is left out, so its count can be short.", "Energies are from the valence-band top, and states are counted down to −12 eV. A shell may have gaps between its marks, so its centre is a mean and needn't be a level. Weight in a distant band can pull a mark far out, and the centre too.", "The shares of the highest filled and the lowest empty state are means over any states that are degenerate with them. Those within 0.3 eV can differ, since a flatter band nearby can outweigh that state.", "The rest of the states lies in shells that aren't named, such as most elements' outer s, or in no orbital, as between the atoms. Most metals' empty p shells aren't projected on, so their neighbours' counts and shares take in part of that weight.", "These states are calculated without spin–orbit coupling, which would split W 5d.", "The remaining notes are on the crystal's structure and ground state.", "The gap in r²SCAN is typically 20 to 30% too narrow, by our tests."], "structure": {"cell": {"a": 4.75, "c": 9.275}, "sites": [["Mg", "2a", 0, 0, 0], ["Zr", "2a", 0, 0, 0.3316], ["W", "2a", 0, 0, 0.667], ["O", "4c", 0.1906, 0.1906, 0.5149], ["O", "4c", 0.1908, 0.1908, 0.8217], ["O", "4c", 0.2126, 0.2126, 0.1691]], "relaxed_in": "r²SCAN", "starting_structure": "a calculated one from the Alexandria database"}, "values": {"filled_shells": {"Zr 4d": {"electrons_per_atom": 1.7, "centre_eV": -3.58, "lower_mark_eV": -5.5, "upper_mark_eV": -1.5}, "W 5d": {"electrons_per_atom": 3.0, "centre_eV": -4.66, "lower_mark_eV": -5.6, "upper_mark_eV": -2.9}, "O 2p": {"electrons_per_atom": 5.0, "centre_eV": -2.63, "lower_mark_eV": -5.1, "upper_mark_eV": -0.9}}, "shares_within_0.3_eV_of_the_valence_band_top_percent": {"O 2p": 99, "the rest": 1}, "shares_within_0.3_eV_of_the_conduction_band_bottom_percent": {"W 5d": 60, "O 2p": 19, "Zr 4d": 17, "the rest": 4}, "shares_of_the_highest_filled_state_percent": {"O 2p": 99}, "shares_of_the_lowest_empty_state_percent": {"W 5d": 56, "Zr 4d": 26, "O 2p": 16, "the rest": 2}}, "ground_state": {"method": "r²SCAN", "program": "our DFT code", "energy_above_hull_meV_per_atom": 73, "magnetic_order": "none"}, "run_times": {"this_property": ["Our DFT code, r²SCAN single point with density of states (18 atoms, 108 k-points, 864-point k-mesh for the density of states): 53 s on 16 vCPUs (Intel Xeon)."]}}